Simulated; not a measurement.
{"material": "amorphous Ta₆₄Si₃₀Te₆ oxide", "nominal_atomic_percent": {"O": 69.88, "Si": 9.04, "Ta": 19.28, "Te": 1.81}, "how_its_cells_were_made": "The learned potential PET-MAD-S 1.6 cooled 6 melts of about 100 atoms (starting temperature 3900 to 4500 K) at 87 to 98 K/ps, with its pressure corrected to DFT's, to 45% of their starting temperature, and then to 300 K in a few ps. VASP, in r²SCAN+rVV10 without spin, then relaxed each glass's atoms and volume at 0 K. Springs kept the hot anions from pairing. So fast a quench leaves more disorder than a real glass has, and the composition may really crystallise or unmix.", "cells": 6, "density": {"method": "The volume that VASP's r²SCAN+rVV10 gave after the learned potential's quench.", "known_error": "It was 4% from the measured density (root mean square) in 45 oxide glasses and dense films.", "g_per_cm3": 5.87}, "thermal_conductivity": {"method": "Calculated by the harmonic theory of Allen and Feldman, in r²SCAN+rVV10 without spin, by our plane-wave PAW DFT code. That relaxed each cell's atoms again at its volume, to 0.003 eV/Å, and found its force constants by perturbation theory, at 500 eV and Γ. They were interpolated to 4×4×4 wavevectors, with the long-ranged forces of the Born charges. A mode's diffusivity sums its couplings to the others by the heat flux, and we gave that sum's delta function a Gaussian's standard deviation of 1.1 to 1.3 meV, which is four spacings of the lower half of the modes. The modes have Bose–Einstein statistics, and the structure is frozen at every temperature. Anharmonicity, the long free paths of sound waves, any electrons' heat and a film's interfaces are left out.", "known_error": "It usually reads low, and it failed its check on films. For about 55 bulk oxide glasses at room temperature, it gave a median 0.8 of the measured value, and 0.65 to 1.1 for eight in ten. About a quarter of those were measured as diffusivities, which we multiplied by our own heat capacities. For 19 oxide and nitride films the median was 0.8 too, but that range was 0.5 to 1.6, and it predicted the changes between one laboratory's films no better than assuming none. In–Zn and In–Ga–Zn oxides read 0.45 to 0.75, and no oxide of Hf or Zr could be checked. Other temperatures are nearly unchecked, and the cold values can be much lower still, as Si₃N₄'s was at 100 K.", "numerical_tests": "In tests on three to fourteen oxide cells each, other k-points, a higher cutoff or HSE06 moved the value at 300 K by under 2%. Twice the atoms moved Al₂O₃'s by 2%, and SiO₂'s by −1 ± 8%. VASP's force constants, with our own sum, agreed within 3% in two cells.", "cautions": ["Some of these results are doubtful; see the notes after them."], "at_300_k_w_per_m_k": 0.602, "its_standard_error_over_the_cells": 0.02, "by_cell_at_300_k_w_per_m_k": {"1": 0.612, "2": 0.681, "3": 0.552, "4": 0.603, "5": 0.587, "6": 0.576}, "thermal_diffusivity_at_300_k_mm2_per_s": 0.3, "by_temperature_w_per_m_k": {"100 K": 0.325, "150 K": 0.429, "200 K": 0.504, "250 K": 0.559, "300 K": 0.602, "400 K": 0.661, "500 K": 0.697, "600 K": 0.721}, "notes_on_the_results": {"cautions": ["In cells 1 and 2, some interpolated modes away from Γ are imaginary, and are left out."]}}, "minimum_thermal_conductivity": {"method": "Cahill and Pohl's formula, for comparison, with the speeds of sound from Voigt's averages of VASP's r²SCAN+rVV10 elastic constants. For those a learned potential proposed how the ions follow a strain.", "known_error": "For about 75 oxides and nitrides, the value at 300 K was a median 1.0 times the measured one, and 0.7 to 1.6 for eight in ten. Such cells' Young's moduli average about a fifth under the measured ones, so the speeds are probably a tenth low.", "longitudinal_and_transverse_speeds_km_per_s": [4.03, 2.34], "at_300_k_w_per_m_k": 0.76, "at_high_temperature_w_per_m_k": 0.82}, "thermodynamics": {"method": "Our harmonic sums over the same r²SCAN+rVV10 modes of our DFT code, at constant volume.", "known_error": "They weren't checked against measurements. They leave out anharmonicity, expansion, the glass transition and the configurational entropy.", "heat_capacity_j_per_g_k": {"100 K": 0.144, "150 K": 0.212, "200 K": 0.266, "250 K": 0.308, "300 K": 0.342, "400 K": 0.388, "500 K": 0.417, "600 K": 0.436}, "vibrational_entropy_at_300_k_j_per_k_and_mole_of_atoms": 18.9, "zero_point_energy_mev_per_atom": 80.3}, "vibrations": {"method": "Our sums over the same harmonic r²SCAN+rVV10 modes and Allen–Feldman diffusivities of our DFT code, with the cells pooled. A participation ratio is 1 where all atoms share a mode's energy equally.", "known_error": "They weren't checked against measurements. In four cells of various glasses, VASP's wavenumbers agreed within about 5 cm⁻¹ (root mean square). So small a cell describes the lowest band poorly, and overstates a localised mode's participation ratio.", "columns": ["per cent of the modes", "their mean diffusivity in mm²/s", "per cent of the conductivity at 300 K", "their mean participation ratio at Γ", "per cent of the infrared intensity at Γ, by the Born charges of every cell"], "by_wavenumber_per_cm": {"0 to 100": [10.3, 0.521, 25.4, 0.24, 0.6], "100 to 200": [15.8, 0.352, 25.4, 0.36, 3.3], "200 to 300": [15.1, 0.287, 18.4, 0.39, 7.8], "300 to 400": [13.4, 0.251, 12.9, 0.35, 11.0], "400 to 500": [10.5, 0.168, 5.9, 0.24, 8.6], "500 to 600": [7.8, 0.134, 2.9, 0.18, 9.8], "600 to 700": [7.3, 0.191, 3.2, 0.17, 17.5], "700 to 800": [5.0, 0.273, 2.5, 0.18, 13.1], "800 to 900": [4.3, 0.258, 1.6, 0.18, 10.6], "900 to 1000": [4.4, 0.227, 1.1, 0.15, 7.8], "1000 to 1100": [4.6, 0.194, 0.7, 0.12, 7.6], "1100 to 1200": [1.3, 0.129, 0.1, 0.06, 2.2], "1200 to 1300": [0.1, 0.03, 0.0, 0.02, 0.1]}}, "dielectric_response": {"method": "Perturbation theory in r²SCAN+rVV10 by our DFT code, on a shifted 2×2×2 mesh, with the ions' part from the harmonic modes at Γ. One soft mode can dominate that part in a cell, so these are medians over every cell.", "known_error": "These weren't themselves checked against measurements. In 356 oxide cells both constants were a median 2% above those of a method in VASP, whose static constant erred by about 25% against measured oxides. That one was 1.6 to 1.8 times too high for five of nine films with much La or Zr, and only 0.4 to 0.6 of the four highest measured constants, those of Nb₂O₅, SrTa₂O₆, LaLuO₃ and a bismuth borate.", "electronic_dielectric_constant": 3.57, "static_dielectric_constant": 13.2, "mean_born_charges_e": {"O": -2.22, "Si": 3.94, "Ta": 5.82, "Te": 4.36}}, "run_times": ["r²SCAN+rVV10 relaxation, perturbation theory with a field and Allen–Feldman sums in our DFT code, 6 runs (96 to 103 atoms): 574 to 718 s each on 16 vCPUs (AMD EPYC)."]}